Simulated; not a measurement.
{"formula": "Mg3CrH7", "space_group": "Cmcm", "property": "band gap", "method": {"name": "HSE06, without phonons or spin–orbit coupling", "program": "dft", "known_error": "In our tests on 44 magnetic insulators of 3d metals, HSE06 missed the measured gap, mostly an edge of absorption, by 0.7 eV on average, and was usually too wide."}, "notes": ["The least direct gap is taken within one spin.", "HSE06 can open a false gap in a magnetic chalcogenide, pnictide or intermetallic compound of V, Cr, Fe, Co or Ni that is really a metal, or make a real gap far too wide: in one of our tests three times the measured one.", "Coordinates of k are in the reciprocal axes of the conventional cell.", "The remaining notes are on the crystal's structure and ground state.", "r²SCAN can give a metal moments that are too large, or that the real one lacks, and can choose the wrong order.", "r²SCAN puts the magnetic metals Cr, Fe and Co too low in energy beside many of their compounds, so this crystal's energy above the hull may be too high."], "structure": {"cell": {"a": 4.716, "b": 8.258, "c": 10.349}, "sites": [["Mg", "4c", 0, 0.0183, 0.25], ["Mg", "8f", 0, 0.337, 0.0671], ["Cr", "4a", 0, 0, 0], ["H", "4c", 0, 0.2948, 0.25], ["H", "8f", 0, 0.1638, 0.5971], ["H", "16h", 0.2427, 0.4272, 0.5969]], "relaxed_in": "r²SCAN", "starting_structure": "a guess, made by putting other elements into another crystal's structure, and relaxing or resizing it with learned potentials"}, "values": {"band_gap_eV": 0.8, "gap_type": "indirect", "valence_top_at": "zone-boundary point k = (0, 1, 0)", "conduction_bottom_at": "Γ", "least_direct_gap_eV": 1.11, "least_direct_gap_at": "zone-boundary point k = (0, 1, 0)", "sizes_of_the_largest_moments_within_atomic_spheres_μB": {"Cr": 0.68}}, "ground_state": {"method": "r²SCAN", "program": "dft", "energy_above_hull_meV_per_atom": 44, "band_gap_eV": 0.0, "magnetic_order": "ferromagnetic"}, "notes_on_the_results": {"notes": ["Both edges belong to the minority spin.", "The structure was relaxed as a metal's, since r²SCAN leaves it no gap.", "The remaining notes are on the crystal's structure and ground state.", "The crystal's relaxation began in space group P6_3/mmc with 22 atoms in the primitive cell, and didn't keep that symmetry."]}, "run_times": {"this_property": ["HSE06 single point with band energies, 3 runs (22 atoms, 108 k-points, spin-polarised): from 1.7 min (bands at 5 k-points) to 2.3 min (bands at 3 k-points) on 16 vCPUs (Intel Xeon), summing to 6.2 min.", "PBEsol+U single point, 2 runs (22 atoms, 16 k-points, spin-polarised): 7 to 9 s each on 4 vCPUs (Intel Xeon).", "PBEsol+U search for the lowest filling of the orbitals (22 atoms, 16 k-points, spin-polarised, light settings): 49 s on 4 vCPUs (Intel Xeon).", "Together these used 1.7 vCPU-hours."]}}